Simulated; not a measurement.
{"formula": "C7H4FeN3O2S2", "space_group": "P-1", "property": "band gap and magnetic moments under pressure", "method": {"name": "r²SCAN+rVV10, from cells of slightly less and more volume with the shape and atoms relaxed, at 0 K", "program": "dft", "known_error": "In our tests of r²SCAN on nine mostly stiff crystals without moments, the gap's dE/d ln V was on average 1.0 eV from the measured one and its dE/dP 7 meV per GPa, though a soft crystal's error per GPa can be many times that, and those tests say nothing of a magnet's slopes."}, "notes": ["Its molecules, chains or layers are only weakly bound to one another, so the modulus, and any slope per GPa, is rough.", "The remaining notes are on the crystal's structure and ground state.", "Without a U, the gap in r²SCAN+rVV10 of a compound with moments on an open d shell can be several times too narrow.", "r²SCAN+rVV10 can choose the wrong magnetic order, or give one to a crystal that really has none."], "caution": "Some of these results are doubtful; see the notes after them.", "structure": {"cell": {"a": 7.222, "b": 8.249, "c": 9.064, "alpha": 69.96, "beta": 69.12, "gamma": 77.76}, "sites": [["Fe", "2i", 0.1448, 0.2604, 0.0123], ["C", "2i", 0.0672, 0.5777, 0.7186], ["C", "2i", 0.1425, 0.8527, 0.635], ["C", "2i", 0.1445, 0.0203, 0.6377], ["C", "2i", 0.2542, 0.8052, 0.4903], ["C", "2i", 0.255, 0.1349, 0.4977], ["C", "2i", 0.3645, 0.0865, 0.3549], ["C", "2i", 0.3655, 0.9201, 0.3501], ["O", "2i", 0.3039, 0.922, 0.9967], ["O", "2i", 0.4722, 0.4588, 0.8517], ["N", "2i", 0.0379, 0.7214, 0.7621], ["N", "2i", 0.2073, 0.0506, 0.0177], ["N", "2i", 0.3345, 0.3822, 0.9329], ["H", "2i", 0.0615, 0.061, 0.7467], ["H", "2i", 0.257, 0.2649, 0.5], ["H", "2i", 0.4507, 0.1788, 0.2479], ["H", "2i", 0.4502, 0.88, 0.2409], ["S", "2i", 0.0354, 0.6148, 0.1658], ["S", "2i", 0.2236, 0.5931, 0.5198]], "relaxed_in": "r²SCAN+rVV10", "starting_structure": "a measured one from the Crystallography Open Database"}, "values": {"gap_slope_with_pressure_meV_per_GPa": -75.6, "gap_slope_with_log_volume_eV": 0.9, "least_direct_gap_slope_with_log_volume_eV": 0.62, "log_moment_slope_with_log_volume": 0.23, "hydrostatic_bulk_modulus_GPa": 11.9}, "ground_state": {"method": "r²SCAN+rVV10", "program": "dft", "energy_above_hull_meV_per_atom": 427, "band_gap_eV": 1.95, "magnetic_order": "antiferromagnetic"}, "notes_on_the_results": {"notes": ["With 2% less and more volume (steps of 0.02 in ln V), and the shape and atoms relaxed, in the same magnetic order, the pressure changes by +0.26 and −0.22 GPa, which is a bulk modulus of 11.9 GPa. Each 1% of volume changes a by 0.58%, b by 0.26% and c by 0.39%, and the angles too.", "The r²SCAN+rVV10 gap changes by −20 meV when squeezed and by +16 meV when stretched, so dE/d ln V is 0.90 eV and dE/dP is −75.6 meV per GPa.", "The least direct gap changes by −13 meV when squeezed and by +12 meV when stretched, so its dE/d ln V is 0.62 eV and its dE/dP is −52.4 meV per GPa.", "The integral of the spin density's size, which is 0.21 μB per atom, changes by −0.47% when squeezed and by +0.44% when stretched, so d ln m/d ln V is 0.23.", "A slope of under 1 eV in the volume is within the method's error, so even its sign is unsure."]}, "run_times": {"this_property": ["r²SCAN+rVV10 relaxation in a fixed cell, 11 runs (38 atoms, 96 k-points, spin-polarised): from 2.1 min (1 step) to 12 min (9 steps) on 16 vCPUs (Intel Xeon), summing to 83 min.", "r²SCAN+rVV10 single point with band energies, 3 runs (38 atoms, 96 k-points, spin-polarised): from 2.3 min (bands at 54 k-points) to 2.6 min (bands at 81 k-points) on 16 vCPUs (Intel Xeon), summing to 7.2 min.", "Together these used 24 vCPU-hours."]}}